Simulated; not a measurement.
{"formula": "SrPtGe", "space_group": "P2_13", "property": "surface energy and work function", "of": {"face": "(1 0 0)", "termination": "Pt, with Sr at 0.32 Å beneath it as cut"}, "method": {"name": "r²SCAN on a slab", "program": "dft", "known_error": "In our r²SCAN tests, work functions were 0.2 eV too low on average and up to 0.7 (37 faces of 16 crystals), and five elements' mean surface energies within 21% of measurement; compounds' are untested."}, "notes": ["The surface stress is rough: in our test on one face of a metal, it went from 0.8 to 1.9 N/m with the mesh and the thickness.", "The cut breaks 9.1 Sr–Ge (3.38 to 3.42 Å), 9.1 Sr–Pt (3.33 Å), 9.1 Sr–Sr (4.06 Å) and 4.6 Pt–Ge (2.41 Å) bonds per nm², for the two new faces together.", "The slab is bare and stoichiometric. A learned potential (PET-OMat) chose its cut and starting positions, from which r²SCAN relaxed it. A reconstruction may have been missed, and no other thickness was tried.", "The values leave out spin–orbit coupling."], "values": {"surface_energy_J_per_m2": 1.09, "work_function_eV": 3.3, "tensile_surface_stress_averaged_over_directions_N_per_m": -0.1, "outer_atoms_move_out_from_slab_middle_A": {"Pt": -0.56}}, "structure": {"cell": {"a": 6.627}, "sites": [["Sr", "4a", 0.1176, 0.1176, 0.1176], ["Pt", "4a", 0.8336, 0.8336, 0.8336], ["Ge", "4a", 0.4156, 0.4156, 0.4156]], "relaxed_in": "r²SCAN", "starting_structure": "a calculated one from the Materials Project", "slab": {"atoms": 24, "thickness_A": 13.3, "surface_cell": {"a": 6.63, "b": 6.63, "gamma": 90.0}}}, "ground_state": {"method": "r²SCAN", "program": "dft", "energy_above_hull_meV_per_atom": 0, "magnetic_order": "none"}, "notes_on_the_results": {"notes": ["Another cut of this face gives 1.11 J/m²."]}, "run_times": {"this_property": ["The learned potential PET-OMat, first guess at the structure, which DFT may not use (12 atoms): 9 s on 4 vCPUs (Intel Xeon).", "The learned potential PET-OMat, screening and relaxations of candidate slabs, 4 runs (at most 112 atoms): from 74 s (1 face) to 4.3 min (9 faces) on 16 vCPUs (AMD EPYC), summing to 8.8 min.", "r²SCAN relaxation in a fixed cell, 5 runs (cell with vacuum): from 40 s (36 atoms, 16 k-points, 5 steps) to 1.8 min (24 atoms, 36 k-points, 9 steps) on 16 vCPUs (AMD EPYC), summing to 5.8 min.", "r²SCAN single point, 7 runs: from 32 s (12 atoms, 810 k-points) to 90 s (36 atoms, 54 k-points, cell with vacuum) on 16 vCPUs (AMD EPYC), summing to 5.9 min.", "r²SCAN single point (12 atoms, 612 k-points): 3.5 min on 4 vCPUs (AMD EPYC).", "Together these used 5.7 vCPU-hours.", "These runs were for 5 cuts of its faces together."]}}